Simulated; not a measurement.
{"material": "amorphous Al₃₀Si₃₀Y₂₆P₁₄ oxide", "nominal_atomic_percent": {"Al": 10.75, "O": 64.16, "P": 5.02, "Si": 10.75, "Y": 9.32}, "how_its_cells_were_made": "The learned potential PET-MAD-S 1.6 cooled 6 melts of about 101 atoms (starting temperature 3800 to 4400 K) at 84 to 97 K/ps, with its pressure corrected to DFT's, to 45% of their starting temperature, and then to 300 K in a few ps. VASP, in r²SCAN+rVV10 without spin, then relaxed each glass's atoms and volume at 0 K. Springs kept the hot anions from pairing. So fast a quench leaves more disorder than a real glass has, and the composition may really crystallise or unmix.", "cell": "Number 4 of 6. One cell's values scatter about the glass's.", "atoms_in_the_cell": {"Al": 11, "O": 66, "P": 5, "Si": 11, "Y": 10}, "structure": {"method": "A learned potential's quench, last relaxed in r²SCAN+rVV10 by our DFT code.", "cubic_cell_side_angstrom": 11.128, "positions_angstrom": {"Al": [[2.49, 10.43, 6.49], [10.17, 8.61, 10.33], [5.17, 0.94, 3.67], [10.96, 0.66, 5.67], [7.21, 8.36, 0.18], [5.26, 6.46, 2.05], [2.62, 4.76, 7.8], [1.95, 11.05, 3.54], [9.66, 10.16, 3.53], [0.48, 9.56, 1.42], [10.25, 3.38, 9.13]], "O": [[2.03, 4.15, 9.3], [0.2, 0.18, 0.78], [3.76, 7.17, 1.62], [1.85, 4.11, 6.34], [0.53, 2.22, 5.3], [3.29, 9.48, 10.8], [8.84, 6.68, 7.07], [7.12, 10.08, 0.72], [9.41, 0.59, 6.73], [3.38, 1.01, 6.53], [2.11, 0.12, 9.44], [1.82, 4.47, 3.06], [10.39, 4.52, 10.45], [9.68, 1.76, 9.53], [4.76, 10.28, 6.8], [6.88, 7.77, 9.73], [6.79, 3.68, 6.9], [4.66, 3.62, 4.29], [2.17, 6.48, 7.97], [1.39, 1.53, 2.68], [6.64, 7.18, 1.3], [7.63, 8.89, 2.89], [2.84, 0.68, 0.65], [4.26, 4.51, 7.43], [1.2, 2.65, 0.19], [0.9, 11.09, 6.83], [0.13, 2.78, 7.83], [5.61, 1.35, 7.78], [6.29, 8.53, 5.43], [11.11, 10.98, 4.13], [10.58, 5.17, 1.92], [0.32, 7.42, 6.61], [5.8, 2.26, 2.59], [6.09, 5.94, 5.98], [9.72, 10.25, 9.99], [3.47, 0.96, 3.69], [4.31, 6.77, 9.9], [5.33, 8.07, 7.79], [7.1, 1.87, 10.44], [8.39, 5.22, 0.68], [1.93, 9.75, 2.35], [2.28, 8.88, 7.39], [8.8, 9.87, 5.0], [5.7, 0.96, 5.34], [0.59, 8.56, 11.11], [7.8, 6.58, 4.21], [1.75, 5.24, 0.54], [4.56, 0.38, 10.12], [9.79, 9.23, 7.35], [10.23, 9.01, 2.36], [6.32, 5.68, 8.54], [8.78, 4.06, 8.46], [7.18, 3.85, 3.99], [1.19, 7.01, 2.44], [9.52, 2.74, 1.17], [10.33, 4.38, 5.85], [5.9, 10.74, 2.78], [5.59, 4.71, 2.19], [3.75, 3.48, 0.08], [8.91, 7.87, 0.17], [10.26, 7.38, 9.06], [5.13, 7.01, 3.75], [7.3, 10.06, 7.27], [8.43, 0.06, 2.53], [2.55, 7.13, 5.55], [2.53, 9.93, 4.82]], "P": [[3.2, 10.94, 10.46], [4.88, 0.76, 6.63], [7.23, 10.19, 2.29], [1.89, 7.5, 6.85], [5.84, 3.7, 3.33]], "Si": [[1.09, 5.46, 2.07], [0.37, 3.45, 6.37], [10.05, 7.62, 7.45], [8.77, 10.2, 6.54], [5.98, 9.18, 6.86], [6.35, 7.04, 4.79], [5.76, 4.87, 7.19], [2.24, 3.86, 10.85], [9.7, 4.26, 0.8], [1.34, 1.31, 1.11], [5.58, 7.09, 9.05]], "Y": [[7.62, 2.14, 8.36], [2.59, 7.41, 11.0], [2.52, 2.96, 4.29], [8.32, 4.9, 5.73], [8.51, 5.91, 9.6], [2.83, 7.99, 3.51], [5.2, 2.0, 0.3], [8.82, 6.97, 2.22], [8.93, 0.89, 0.26], [0.02, 0.3, 8.8]]}}, "density": {"method": "The volume that VASP's r²SCAN+rVV10 gave after the learned potential's quench.", "known_error": "It was 4% from the measured density (root mean square) in 45 oxide glasses and dense films.", "g_per_cm3": 3.26}, "thermal_conductivity": {"method": "Calculated by the harmonic theory of Allen and Feldman, in r²SCAN+rVV10 without spin, by our plane-wave PAW DFT code. That relaxed the cell's atoms again at its volume, to 0.003 eV/Å, and found its force constants by perturbation theory, at 500 eV and Γ. They were interpolated to 4×4×4 wavevectors, with the long-ranged forces of the Born charges. A mode's diffusivity sums its couplings to the others by the heat flux, and we gave that sum's delta function a Gaussian's standard deviation of 1.3 meV, which is four spacings of the lower half of the modes. The modes have Bose–Einstein statistics, and the structure is frozen at every temperature. Anharmonicity, the long free paths of sound waves, any electrons' heat and a film's interfaces are left out.", "known_error": "It usually reads low, and it failed its check on films. For about 55 bulk oxide glasses at room temperature, it gave a median 0.8 of the measured value, and 0.65 to 1.1 for eight in ten. About a quarter of those were measured as diffusivities, which we multiplied by our own heat capacities. For 19 oxide and nitride films the median was 0.8 too, but that range was 0.5 to 1.6, and it predicted the changes between one laboratory's films no better than assuming none. In–Zn and In–Ga–Zn oxides read 0.45 to 0.75, and no oxide of Hf or Zr could be checked. Other temperatures are nearly unchecked, and the cold values can be much lower still, as Si₃N₄'s was at 100 K.", "at_300_k_w_per_m_k": 0.738, "along_x_y_and_z_at_300_k_w_per_m_k": [0.695, 0.744, 0.774], "by_temperature_w_per_m_k": {"100 K": 0.391, "150 K": 0.529, "200 K": 0.623, "250 K": 0.689, "300 K": 0.738, "400 K": 0.802, "500 K": 0.84, "600 K": 0.865}}, "dielectric_response": {"method": "Perturbation theory in r²SCAN+rVV10 by our DFT code, on a shifted 2×2×2 mesh, with the ions' part from the harmonic modes at Γ. One soft mode can dominate that part in a cell.", "known_error": "These weren't themselves checked against measurements. In 356 oxide cells both constants were a median 2% above those of a method in VASP, whose static constant erred by about 25% against measured oxides. That one was 1.6 to 1.8 times too high for five of nine films with much La or Zr, and only 0.4 to 0.6 of the four highest measured constants, those of Nb₂O₅, SrTa₂O₆, LaLuO₃ and a bismuth borate.", "electronic_dielectric_constant": 2.72, "static_dielectric_constant": 7.87, "mean_born_charges_e": {"Al": 2.71, "O": -1.8, "P": 3.51, "Si": 3.21, "Y": 3.63}}, "run_times": ["r²SCAN+rVV10 relaxation, perturbation theory with a field and Allen–Feldman sums in our DFT code (103 atoms): 436 s on 16 vCPUs (AMD EPYC)."]}